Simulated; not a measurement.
{"formula": "AlSnS2", "space_group": "P3m1", "property": "Bader charges", "method": {"name": "r²SCAN+rVV10, with Bader's analysis of the density", "program": "our DFT code", "known_error": "In our tests on over 100 crystals, our DFT code's and VASP's mean charges of an element differed by 0.01 e in the median, and by about 0.3 e at most, in perchlorates, where our DFT code's match a calculation with all the electrons."}, "notes": ["Sites are numbered by element in the order of the structure's list, and are given only where an element's atoms differ by 0.05 e or more.", "A Bader charge is not an oxidation state: in a salt it's usually smaller, and in an alloy it also counts how the atoms share the space.", "Our own script averages the atoms' charges, and gives any maximum of the density on a bond between two like atoms of a non-metal or metalloid to those atoms.", "Electrons between the atoms, as in an electride, count as an atom's unless the density has a maximum there.", "The values leave out spin–orbit coupling."], "structure": {"cell": {"a": 3.46, "c": 7.983}, "sites": [["Al", "1a", 0, 0, 0], ["Sn", "1b", "1/3", "2/3", 0.4933], ["S", "1b", "1/3", "2/3", 0.1724], ["S", "1c", "2/3", "1/3", 0.8415]], "relaxed_in": "r²SCAN+rVV10", "starting_structure": "a calculated one from the Alexandria database"}, "values": {"mean_charges_e": {"Al": 2.38, "Sn": 0.56, "S": -1.47}, "charges_of_unlike_sites_e": {"S1": -1.42, "S2": -1.51}, "mean_basin_volumes_Å3": {"Al": 4.4, "Sn": 27.6, "S": 25.4}}, "ground_state": {"method": "r²SCAN+rVV10", "program": "our DFT code", "energy_above_hull_meV_per_atom": 79, "magnetic_order": "none"}, "run_times": {"this_property": ["Our DFT code, r²SCAN+rVV10 single point with Bader charges (4 atoms, 3,087 k-points): 33 s on 4 vCPUs (Intel Xeon)."]}}